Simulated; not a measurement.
{"property": "migration barrier of a dopant or an impurity", "host": "GaN", "host_structure": "wurtzite", "guest": "Cu", "defect": "interstitial Cu", "charge": 1, "unpaired_electrons": 0, "choice_of_charge": "A rough first look in r²SCAN tried the charges +2, +1 and 0, and set aside 0, for which it had no lowest form that held its carriers. This one was taken as the lowest of the rest over part of the gap. It needn't be the stable one at a given Fermi level.", "definition": "The highest point of the lowest path that was found on which the guest can travel without end in at least one direction, counted from the defect's lowest form (a form is a relaxed local minimum), at a fixed charge and spin. As for diffusion in equilibrium, the path needn't pass through that form, though a guest that starts there has to get out of it first. The guest may take a host atom's site while that atom stays beside it (within 3.3 Å for the lowest form, unless the path has a lower one, and about 4.7 Å on the way, or 0.3 Å more in the larger cell). It leaves out the energy to form the defect, and any trapping at others.", "method": "Plane-wave PAW DFT in our DFT code, on the host's r²SCAN lattice, with the supercell fixed and all atoms free. Forms were relaxed from many starts and joined by climbing-image elastic bands, in r²SCAN at 420 eV, in 96 sites with one mean-value k-point. The search then went on from its low forms and hops in 300 sites with one mean-value k-point. In all it took 83 relaxations and 45 bands in r²SCAN. r²SCAN's barrier is from single points on the deciding structures, at 520 eV with 2×2×2 k-points. HSE06's adds to each of those the change from r²SCAN to HSE06 in the 96-site cell, where both relaxed the forms and the bands. HSE06 had no search of its own. The barrier has no spin polarisation. Single points at 420 eV, with the searches' k-points, then tested the lowest form and the highest saddle against r²SCAN's triplet and, if that lay under 2.5 eV above, against a start with opposite spins. Warnings about magnetism can come from those. A charged cell has a uniform background, and no correction, which would nearly cancel in a barrier. There is no zero-point, thermal, spin–orbit or added dispersion term.", "known_errors": "Against measured barriers of interstitials, r²SCAN missed 13 in covalent semiconductors, mostly silicon, by 0.11 eV on average (at worst 0.75 too low); 5 of H, Li and He in TiO₂, SnO₂ and In₂O₃ by 0.42 eV on average (at worst 1.15 too low); and 10 loosely measured ones, most in nitrides, by 0.43 eV on average (at worst 1.15 too low). HSE06 did about as well. None was of a halogen or in HfO₂, ZrO₂ or Al₂O₃, and a measured barrier can include trapping or be along a harder direction. The search can miss a lower form or path. A second one, with other random starts and twice the effort, moved 3 of 97 barriers by over 0.1 eV. VASP, on the same structures, came within 0.02 eV of 18 r²SCAN barriers of closed-shell defects in hosts with a gap, on average, and 0.11 at worst.", "migration_barrier_eV": {"r2SCAN": 0.69, "HSE06": 0.75}, "r2SCAN_barrier_is_for_travel": "within the (0 0 1) plane", "directions": {"about": "These are r²SCAN's as relaxed, and those by extent count from form A. Directions and planes are in the conventional cell, and stand for their equivalents, which together may span more dimensions than one path does. All but the lowest had a lighter search, and so are upper bounds.", "r2SCAN_barriers_by_extent_of_travel_eV": {"within the (0 0 1) plane": 0.69, "in all three dimensions": 1.05}}, "path": {"about": "Structures and energies here are r²SCAN's as relaxed, before the final single points, and energies count from form A. A letter stands for all of a form's copies by symmetry, and a hop may be taken either way. Up to five of the lowest forms are listed, with those on the path. Other atoms than those named may lie well off their sites.", "forms": {"A": {"r2SCAN_energy_eV": 0.0, "is": "Cu between the sites. Nearest to the guest are 3 N at 1.99 Å and 6 Ga at 2.36 to 2.40 Å."}, "B": {"r2SCAN_energy_eV": 0.65, "is": "Cu between the sites. Nearest to the guest are 2 N at 1.79 to 1.85 Å and 1 Ga at 2.14 Å."}, "C": {"r2SCAN_energy_eV": 0.9, "is": "Cu between the sites. Nearest to the guest are 2 N at 1.79 to 1.87 Å and 2 Ga at 2.11 to 2.21 Å."}}, "hops": [{"hop": 1, "between": ["A", "B"], "largest_moves": "Cu by 1.7 Å", "r2SCAN_energies_along_it_eV": [0.0, 0.43, 0.69, 0.66, 0.66], "is_the_highest": true}], "a_sequence_of_hops_that_repeats": [1, 1], "at_the_highest_saddle": "Nearest to the guest are 2 N at 1.84 to 1.97 Å, 2 Ga at 2.15 to 2.28 Å and 1 N at 2.27 Å."}, "r2SCAN_as_relaxed_by_sites_in_the_supercell_eV": {"96": 0.65, "300": 0.69, "96, for the larger cell's form and saddle": 0.65}, "structures": {"about": "The cells are the host's r²SCAN ones. The atoms are those within 4.5 Å of the guest, in Å from it, as r²SCAN relaxed them. The saddle needn't lie beside the lowest form.", "space_group": "P6_3mc (186)", "conventional_cell_ang": [[3.183, 0.0, 0.0], [-1.591, 2.757, 0.0], [0.0, 0.0, 5.183]], "supercell_ang": [[0.0, 0.0, 15.55], [15.915, 0.0, 0.0], [-7.957, 13.783, 0.0]], "lowest_form": ["Cu 0.00 0.00 0.00", "N -1.64 -0.95 0.61", "N 0.00 1.90 0.61", "N 1.64 -0.95 0.61", "Ga 0.00 -1.96 1.32", "Ga 1.70 0.98 1.32", "Ga -1.70 0.98 1.32", "Ga 1.66 -0.96 -1.44", "Ga -1.66 -0.96 -1.44", "Ga 0.00 1.92 -1.44", "N 1.60 0.92 -2.01", "N -1.60 0.92 -2.01", "N 0.00 -1.85 -2.01", "N 0.00 -1.85 3.23", "N -1.60 0.92 3.23", "N 1.60 0.92 3.23", "N 3.22 1.86 0.59", "N 0.00 -3.72 0.59", "N -3.22 1.86 0.59", "Ga -3.23 -1.86 1.24", "Ga 0.00 3.73 1.25", "Ga 3.23 -1.86 1.25", "Ga 3.19 1.84 -1.36", "Ga -3.20 1.84 -1.36", "Ga 0.00 -3.69 -1.37", "N 0.00 3.72 -2.02", "N -3.22 -1.86 -2.02", "N 3.22 -1.86 -2.02", "Ga 0.00 1.85 3.84", "Ga -1.60 -0.93 3.84", "Ga 1.60 -0.93 3.84", "Ga 1.60 0.92 -3.97", "Ga 0.00 -1.85 -3.98", "Ga -1.60 0.92 -3.98"], "highest_saddle": ["Cu 0.00 0.00 0.00", "N 0.65 -0.96 1.43", "N 0.64 0.91 -1.62", "Ga 0.73 -1.15 -1.66", "N -0.92 1.78 1.07", "Ga 0.75 0.96 1.93", "Ga -1.02 1.89 -0.96", "N -0.99 -1.96 -1.65", "Ga -0.95 -1.93 1.79", "Ga -2.52 -0.98 -0.91", "N -2.51 -0.98 1.05", "Ga 2.25 1.78 -0.88", "N 2.27 1.80 1.08", "N -2.55 0.87 -1.56", "Ga -2.52 0.86 1.72", "Ga 2.26 -1.90 1.72", "N 2.38 -1.99 -1.66", "Ga 0.65 0.92 -3.59", "N 0.67 0.90 3.81", "Ga -0.93 -3.76 -0.89", "N -0.93 -3.73 1.05", "Ga 3.87 -0.98 -0.90", "N 3.84 -0.98 1.05", "N -0.94 3.68 -1.56", "Ga -0.93 3.64 1.70", "N 3.83 0.85 -1.54", "N 0.67 -1.01 -4.05", "Ga -1.02 -1.96 -3.61", "N -0.96 -1.92 3.73", "Ga 3.86 0.86 1.71", "Ga -2.54 0.86 -3.51", "Ga 0.66 -0.99 4.30", "N 2.25 -3.73 1.05", "Ga 2.27 -3.78 -0.90"]}, "warnings_in_any_run_including_those_set_aside": {"cutoff_below_recommended": "The cutoff of 420 eV is below the recommended 500 eV.", "lost_moment": "An atom or the cell lost its initial magnetic moment.", "changed_spin": "The magnetic moment of an atom or the cell changed by 0.1 Bohr magnetons between two SCF runs.", "changed_orbitals": "An atom's p, d or f electrons moved to other orbitals or atoms between two SCF runs.", "neb_end_point": "The last end point is at least 0.593 eV higher than another geometry on the same side of the energy maximum, so the barrier from this end point is underestimated."}, "run_times": ["a first look at one charge, with several r²SCAN relaxations side by side, in our DFT code (97 atoms): 720 s on 16 vCPUs (AMD EPYC).", "a stretch of the search, which is many r²SCAN relaxations and elastic bands, in our DFT code, 3 runs (97 to 301 atoms): 1,243 to 4,191 s each on 16 vCPUs (AMD EPYC).", "r²SCAN single point, in our DFT code, 2 runs (97 atoms): 20 to 24 s each on 16 vCPUs (AMD EPYC).", "r²SCAN single point, at the higher cutoff and on the finer mesh, in our DFT code, 2 runs (301 atoms): 459 to 693 s each on 16 vCPUs (AMD EPYC).", "relaxations in r²SCAN and then in HSE06, in our DFT code (97 atoms): 95 s on 16 vCPUs (AMD EPYC).", "elastic bands in r²SCAN and then in HSE06, with their ends' relaxations, in our DFT code (97 atoms): 568 s on 16 vCPUs (AMD EPYC).", "HSE06 single point, in our DFT code (97 atoms): 87 s on 16 vCPUs (AMD EPYC).", "r²SCAN single points that test a closed shell against spin-polarised states, in our DFT code, 3 runs (97 to 301 atoms): 66 to 607 s each on 16 vCPUs (AMD EPYC)."]}